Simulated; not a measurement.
{"formula": "Sn7GeO16", "space_group": "Immm", "property": "point defect", "of": {"defect": "Al on Ge's site"}, "method": {"name": "DD-RSH-CAM supercell at one k-point, with the atoms held where r²SCAN left them after a search in PBEsol, and corrected for its size", "program": "VASP 6.6.1, with our DFT code for the band gap and the permittivities, and pydefect 0.10.1 for the correction", "known_error": "Four deep acceptors' levels were 0.4 to 1.2 eV deeper than measured."}, "notes": ["Charges from +1 to −1 were calculated, in a supercell of 120 atoms whose images lie 12.3 Å apart. There, at one mean-value k-point, away from Γ, VASP relaxed seven defect structures with PBEsol, and then, with r²SCAN, the best at each charge that the defect held. A relaxation stops, often at its first step in the second functional, once it is predicted to gain under 4 meV more in the first or 8 meV in the second, and that gain is counted. One that runs out of steps may have up to 50 meV left. The size correction (after Kumagai and Oba) uses a static permittivity of 9.9 to 13.1 by axis.", "VASP then ran DD-RSH-CAM on four of the defect's structures and on the perfect cell, with the atoms held. Those are the states that were stable in r²SCAN or might become so, and the hybrid hasn't tested any other charge. The valence-band top is the perfect cell's highest level, moved by r²SCAN's step from its k-point to the true top, and the gap of 4.1 eV is DD-RSH-CAM's by our DFT code. These values leave out spin–orbit coupling, which hardly changes the ground state's gap. DD-RSH-CAM's share of exact exchange falls from 100% at short range to 24% at long range, which is the inverse of the crystal's electronic permittivity, and is half way between at 0.3 Å.", "This Al has no valence electron left to give once the defect's charge is −1, so at +1 the further holes are on the host's atoms, some of which may have formed a new bond. Only the nearest neighbours are listed, so longer bonds may be left out.", "The remaining notes are on the crystal's structure and ground state.", "The gap of an oxide of Zn, Cd, In or tetravalent Sn in r²SCAN is often half the real one."], "caution": "Some of these results are doubtful; see the notes after them.", "structure": {"cell": {"a": 6.671, "b": 6.682, "c": 12.634}, "sites": [["Sn", "2a", 0, 0, 0], ["Sn", "4i", 0, 0, 0.2544], ["Sn", "4j", 0.5, 0, 0.1233], ["Sn", "4j", 0.5, 0, 0.3765], ["Ge", "2c", 0.5, 0.5, 0], ["O", "4e", 0.3035, 0, 0], ["O", "4f", 0.2051, 0.5, 0], ["O", "8l", 0, 0.1872, 0.3849], ["O", "8l", 0, 0.1944, 0.1268], ["O", "8m", 0.3064, 0, 0.2491]], "relaxed_in": "r²SCAN", "starting_structure": "an ordered model of a disordered alloy, made by putting other elements into a structure from the Materials Project or the Crystallography Open Database and relaxing it with the learned potential PET-OMat"}, "values": {"host_band_gap_eV": 4.15, "stable_charges": [1, 0, -1], "further_charges_may_be_stable": true, "transition_levels": [{"charges": "+1/0", "above_valence_band_eV": 0.41, "below_conduction_band_eV": 3.74}, {"charges": "0/-1", "above_valence_band_eV": 1.94, "below_conduction_band_eV": 2.2}]}, "ground_state": {"method": "r²SCAN", "program": "our DFT code", "energy_above_hull_meV_per_atom": 20, "magnetic_order": "none"}, "notes_on_the_results": {"notes": ["As the Fermi level rises through the gap, the defect's charge goes from +1 to 0, then −1. (+1/0) lies 0.41 eV above the valence-band top and 3.74 eV below the conduction-band bottom. (0/−1) lies 1.94 eV above the valence-band top and 2.20 eV below the conduction-band bottom.", "Counting from the valence-band top, the study from r²SCAN's energies, in HSE06's gap of 2.8 eV, has (0/−1) at 0.93 eV. That puts (0/−1) 1.91 eV below HSE06's conduction-band bottom. That study's energy at a charge of 0 isn't plain r²SCAN's, whose self-interaction tends to spread a carrier. The trapped hole's energy is taken from its orbital, as calculated in the same structure without that carrier.", "At a charge of −1, it has 6 O at 1.92 to 1.99 Å, where Ge had 6 O at 1.92 to 1.97 Å. At a charge of 0, with one unpaired electron and 84% of the atoms' spin on one O, it has 6 O at 1.87 to 2.13 Å, where Ge had 6 O at 1.92 to 1.97 Å. At a charge of +1, it has 6 O at 1.82 to 2.00 Å, where Ge had 6 O at 1.92 to 1.97 Å, and lies 0.3 Å off the site.", "At a charge of +1, DD-RSH-CAM leaves a force of 1.2 eV/Å, net of any in the perfect cell, on an atom, so that state might gain up to some tenths of an eV by relaxing. With self-interaction taken out, the study in r²SCAN traps a hole 0.93 eV from the valence-band top, at a charge of 0. Methods can differ by half an eV or more on such a carrier, even on one structure.", "No starting structure put a second hole into the first one's distortion, so a state with two may lie lower than any here, which would deepen its level or add one.", "In the study in r²SCAN, the last hole at a charge of +1 is bound hardly more deeply, if at all, than one that traps itself in the perfect crystal, which gains 0.26 eV with its self-interaction avoided. So it may belong or pass to the host, and that charge may not be stable. In our tests on nine oxides of Zn, Cd or main-group metals, DD-RSH-CAM's gap was always wider than the measured one, by 0.7 eV on average. So this gap may be too wide, and levels may lie nearer one edge or both than is given."]}, "run_times": {"this_property": ["Our DFT code, r²SCAN DFPT permittivity and Born charges with their ground state (24 atoms, 72 k-points, further k-points of its own for the field's response): 55 s on 16 vCPUs (AMD EPYC).", "Our DFT code, RPA@r²SCAN dielectric matrix at one q-point with its ground state (24 atoms, 4 k-points, 1,175 empty bands, 150 eV screening cutoff): 49 s on 16 vCPUs (AMD EPYC).", "Our DFT code, DD-RSH-CAM single point (24 atoms, 32 k-points): 72 s on 16 vCPUs (AMD EPYC).", "Our DFT code, r²SCAN single point (24 atoms, 32 k-points): 11 s on 4 vCPUs (AMD EPYC).", "Our DFT code, HSE06 single point (24 atoms, 32 k-points): 51 s on 16 vCPUs (AMD EPYC).", "Our DFT code, r²SCAN single point with band energies (24 atoms, 75 k-points, bands at 4 k-points): 14 s on 4 vCPUs (AMD EPYC).", "Our DFT code, r²SCAN DFPT Γ-point phonons, permittivity and Born charges with their ground state (24 atoms, 72 k-points, further k-points of its own for the field's response): 2.2 min on 16 vCPUs (AMD EPYC).", "pydefect, finite-size charge corrections, 13 runs: 2 to 4 s each on 4 vCPUs (AMD EPYC), summing to 35 s.", "Its runs, timed or not, include those on the perfect crystal, and the semilocal search for the defect's structures."]}}